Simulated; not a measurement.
{"formula": "SrTb2S4", "space_group": "Pnma", "property": "refractive index and optical absorption", "method": {"name": "r²SCAN by independent particles, moved to HSE06's gap, without excitons, local fields, phonons or spin–orbit coupling", "program": "our DFT code"}, "notes": ["The 4f electrons of Tb are held in the core, so every transition from or to them is missing, and the real crystal can absorb light below these onsets.", "The onsets share the error of HSE06's gap. In our tests on six semiconductors with 4f electrons in the core, HSE06's gap was narrower than the measured one, mostly an edge of absorption, by 0.35 eV on average and by up to 0.6.", "The remaining notes are on the crystal's structure and ground state.", "Tb is calculated as trivalent, with its 4f electrons held in the core, so their moment and levels are left out. Its PAW file is pslibrary's, regenerated with an added f projector that was set by agreement with VASP.", "The gap in r²SCAN is usually too narrow, but the 4f levels that are left out, above all Pr's and Tb's, can really lie inside a wide gap, and make the real one narrower still."], "values": {"refractive_index_at_long_wavelengths": 2.34, "electronic_permittivity": 5.49, "refractive_index_at_589_nm": 2.47, "refractive_index_at_589_nm_by_polarisation": {"along a": 2.43, "along b": 2.49, "along c": 2.48}, "birefringence_at_long_wavelengths": 0.053, "birefringence_at_589_nm": 0.066, "abbe_number": null, "onset_of_direct_absorption_at_1_per_μm_eV": 3.39, "onset_above_band_gap_eV": 0.72, "onset_of_direct_absorption_at_10_per_μm_eV": 3.98, "direct_absorption_at_589_nm_per_μm": 0, "efficiency_of_an_ideal_solar_cell_0.5_μm_thick_by_direct_absorption_percent": 2.2}, "structure": {"cell": {"a": 12.038, "b": 4.007, "c": 14.391}, "sites": [["Sr", "4c", 0.2428, 0.25, 0.1614], ["Tb", "4c", 0.0691, 0.25, 0.39], ["Tb", "4c", 0.0807, 0.25, 0.8988], ["S", "4c", 0.0852, 0.25, 0.579], ["S", "4c", 0.2922, 0.25, 0.8242], ["S", "4c", 0.3692, 0.25, 0.5268], ["S", "4c", 0.478, 0.25, 0.284]], "relaxed_in": "r²SCAN", "starting_structure": "a calculated one from the Materials Project"}, "ground_state": {"method": "r²SCAN", "program": "our DFT code", "energy_above_hull_meV_per_atom": 0, "magnetic_order_without_4f_moments": "none"}, "notes_on_the_results": {"notes": ["Every transition is moved up by 0.51 eV, which makes the least direct gap 2.67 eV, as in HSE06. That is also its band gap.", "The transition across r²SCAN's least direct gap, at Γ, is forbidden or nearly so: its Kane energy 2|p|²/m is under 0.01 eV. The first transition at that point whose mean Kane energy is 1 eV or more lies 0.92 eV higher.", "Direct absorption that is under 1 per μm, but can still matter in a thick piece, begins at the least direct gap of 2.67 eV.", "Some polarisation reaches 1 per μm at 3.20 eV, and at 3.52 eV all of them do, a spread of 0.32 eV. By axis, it is first reached at 3.41 eV along a, 3.52 eV along b and 3.20 eV along c.", "Up to 10 eV, the mean ε₂, smoothed, has peaks of 7.7 at 4.7 eV and 8.2 at 7.1 eV.", "The mean index rises by 0.1031 from 656 to 486 nm, for an Abbe number of 14.2, which doesn't count, since the crystal absorbs at or near those wavelengths.", "Sunlight (AM1.5G) offers 4.3 mA/cm² above the band gap of 2.67 eV, of which a film 500 nm thick on a mirror, with no reflection at its front, absorbs 1.0. With only the radiative loss of a perfect absorber with that gap, a film's efficiency would be 2.2%."], "on_the_method": {"known_error": "We have no test with 4f electrons held in the core, and in our tests on 54 other crystals with direct gaps over 1.2 eV, it missed the refractive index measured below the gap by 3% on average."}}, "run_times": {"this_property": ["Our DFT code, HSE06 single point with band energies (28 atoms, 12 k-points, bands at 2 k-points): 3.0 min on 32 vCPUs (AMD EPYC).", "Our DFT code, r²SCAN single point with independent-particle optics (28 atoms, 24 k-points, 186 empty bands): 6.3 min on 16 vCPUs (AMD EPYC).", "Our DFT code, r²SCAN single point with independent-particle optics (28 atoms, 24 k-points, 1 k-point for the optics, 109 empty bands): 51 s on 4 vCPUs (AMD EPYC).", "Together these used 3.3 vCPU-hours."]}}